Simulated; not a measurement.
{"formula": "RbKRhCl6", "space_group": "P312", "property": "refractive index and optical absorption", "method": {"name": "r²SCAN+rVV10 by independent particles, moved to HSE06's gap, without excitons, local fields, phonons or spin–orbit coupling", "program": "dft", "known_error": "We have no test on magnets, and in our tests on 54 other crystals with direct gaps over 1.2 eV, it missed the refractive index measured below the gap by 3% on average."}, "notes": ["The onsets share the error of HSE06's gap. In our one test on a magnet of a 4d or 5d metal HSE06's gap was about 2 eV wider than the measured one, and in 44 magnetic insulators of 3d metals it missed by 0.7 eV on average.", "The remaining notes are on the crystal's structure and ground state.", "Without a U, the gap in r²SCAN+rVV10 of a compound with moments on an open d shell can be several times too narrow.", "r²SCAN+rVV10 can choose the wrong magnetic order, or give one to a crystal that really has none."], "caution": "Some of these results are doubtful; see the notes after them.", "structure": {"cell": {"a": 7.33, "c": 6.097}, "sites": [["Rb", "1a", 0, 0, 0], ["K", "1d", "1/3", "2/3", 0.5], ["Rh", "1f", "2/3", "1/3", 0.5], ["Cl", "6l", 0.4088, 0.0739, 0.721]], "relaxed_in": "r²SCAN+rVV10", "starting_structure": "a calculated one from the Alexandria database"}, "values": {"refractive_index_at_long_wavelengths": 1.9, "electronic_permittivity": 3.61, "refractive_index_at_589_nm": 2.71, "refractive_index_at_589_nm_by_polarisation": {"across c": 2.06, "along c": 4.02}, "birefringence_at_long_wavelengths": 0.089, "birefringence_at_589_nm": 1.999, "abbe_number": null, "onset_of_direct_absorption_at_1_per_μm_eV": 1.59, "onset_above_band_gap_eV": 0.09, "onset_of_direct_absorption_at_10_per_μm_eV": 2.08, "direct_absorption_at_589_nm_per_μm": 19, "efficiency_of_an_ideal_solar_cell_0.5_μm_thick_by_direct_absorption_percent": 23.8}, "ground_state": {"method": "r²SCAN+rVV10", "program": "dft", "energy_above_hull_meV_per_atom": 124, "magnetic_order": "antiferromagnetic"}, "notes_on_the_results": {"notes": ["Every transition is moved up by 1.23 eV, which makes the least direct gap 1.50 eV, as in HSE06. That is also its band gap.", "The transition across r²SCAN+rVV10's least direct gap is forbidden or nearly so: its Kane energy 2|p|²/m is under 0.01 eV. No transition at that point up to 3.0 eV higher has a mean Kane energy of 1 eV.", "Some polarisation reaches 1 per μm at 1.57 eV, and at 1.89 eV all of them do, a spread of 0.32 eV. By axis, it is first reached at 1.58 eV across c and 1.88 eV along c. In between, the strongest absorption falls back to 0.09 per μm, at 1.76 eV.", "Up to 9 eV, the mean ε₂, smoothed by 0.1 eV, has peaks of 3.0 at 2.2 eV, 2.5 at 2.6 eV, 4.7 at 4.8 eV and 11 at 6.3 eV.", "Light of 589 nm lies above the direct gap, so the index there is the real part of a complex one, which we haven't tested and which can change fast with the wavelength. The mean index doesn't rise from 656 nm to 486, where it is 2.17 and 2.13, so it has no Abbe number.", "The mean indices, the absorption, its onsets and the efficiency are from n and k averaged over the three principal polarisations, whose permittivities are the eigenvalues of the complex tensor. The electronic permittivity is the mean of those eigenvalues in the static limit, and so needn't be the mean index squared. At 589 nm the three polarisations have indices of 2.02, 2.08 and 4.02, and coefficients 4πk/λ of 3.8, 5.1 and 49 per μm. The calculated state has less symmetry than the space group, so the principal polarisations aren't those that the space group singles out, and this spectrum is that of one domain. A figure across c is from ε averaged over that plane. The onsets that are given for single polarisations are for linear ones, which needn't be these. Where the polarisations differ much, a real film or powder can be far from their mean, depending on its grains' size and orientation.", "Sunlight (AM1.5G) offers 29.1 mA/cm² above the band gap of 1.50 eV, of which a film 500 nm thick on a mirror, with no reflection at its front, absorbs 21.7. With only the radiative loss of a perfect absorber with that gap, a film's efficiency would be 23.8%. That is as uncertain as the absorption near the edge.", "At photon energies where a polarisation has a negative ε₁ and an ε₂ under 0.05, it reflects light and hardly absorbs it, so its k counts as zero in the absorption, the onsets and the efficiency.", "The shift exceeds the gap that it corrects, so the strength of the absorption near the edge is uncertain. Where that absorption is strong, the index is uncertain too, even at long wavelengths. In a magnet one shift for all transitions is crude, and those within an ion's own shell, which colour many such crystals, are missing.", "The order of its spins splits polarisations that the given structure makes alike, so the spread of the onsets is unsure, and the birefringence may owe something to that order.", "The remaining notes are on the crystal's structure and ground state.", "The ground state leaves out spin–orbit coupling, which is strong on Rh, and can change or remove the moments, and with them the order and any gap."]}, "run_times": {"this_property": ["HSE06 single point with band energies (18 atoms, 18 k-points, bands at 4 k-points, spin-polarised): 55 s on 32 vCPUs (Intel Xeon).", "r²SCAN+rVV10 single point with independent-particle optics (18 atoms, 192 k-points, 186 bands, k·p interpolation between the k-points, spin-polarised): 4.3 min on 16 vCPUs (Intel Xeon).", "r²SCAN+rVV10 single point with independent-particle optics (18 atoms, 192 k-points, 1 k-point for the optics, 34 empty bands, spin-polarised): 1.8 min on 16 vCPUs (Intel Xeon).", "Together these used 2.1 vCPU-hours."]}}